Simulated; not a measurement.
{"material": "LuPtP", "space_group": "P-6m2 (187)", "method": "Plane-wave PAW DFT in our DFT code, on a perfect, fully ordered crystal, which may really be disordered, or stable only at another pressure or temperature. The main method, r²SCAN, relaxed it at 0 K within its space group, and searched its primitive cell for a lower electronic or magnetic state. Its Fermi surface is in r²SCAN, PBEsol, LAK (the meta-GGA of Lebeda, Aschebrock and Kümmel), HSE06 and r²SCAN with spin–orbit coupling, all from that structure and any moments, with no further search. Spin–orbit coupling is left out unless it's named. The interpolated bands were cut into sheets at a row of energies, for a thermal mean at 295 K, and Chambers's formula was summed over the electrons' semiclassical orbits on them, without magnetic breakdown. Except in any section on phonons, the scattering isn't calculated. Every state is assumed to have either the same mean free path λ or the same relaxation time, whose size then cancels from the weak-field Hall coefficient.", "definitions": "The Hall tensor R is that of E = (R B) × J, and is negative for electrons. Its mean is a third of its trace. The Hall density is 1/|eR|, from that mean, and counts the carriers only for a single round pocket. ρλ is the resistivity times an equal path, and its mean is that of the mean conductivity. The Hall mobility is the size of the mean R over the mean resistivity, so in an anisotropic metal it mixes directions. It's left out where the anisotropy is extreme, or puts it above the mobility for every choice of axes. The ballistic conductance is per area of the named plane. x lies along a, y in the plane of a and b, and z at right angles to both.", "tests": "Our tests, as shares of a Hall tensor's largest component (or of 0.5e-10 m³/C, if that is more), for assumed scattering: in the main method, finer meshes and sheets moved about 4,000 metals' tensors at 0 K by a median 0.3%, about one in 100 by over 10%, and the worst by 56%. Our own sum over the triangles stands in for the orbits where the usual sheets failed, where ρλ differs over tenfold between directions, or where the tensors at 0 and 295 K lie very far apart. In PBEsol, VASP with BoltzTraP2 repeated 131 cells of up to 8 atoms within a median 2.5% for equal paths and 5% for equal times, though a tenth were over about 20% off, and the worst 73%. The finer settings moved the mean transverse magnetoresistance at 100 T nm by a median 0.3% of itself and up to 20%, where it's over 0.001%. HSE06's k-mesh is twice as coarse as the others', and neither it nor the phonons' meshes were tested.", "lab_check": "Our Hall coefficients missed their lab check, which was fixed beforehand for equal paths. In 15 nonmagnetic compounds at room temperature, two of them silicides and none an aluminide, the main method's differed from the measured ones by a median 59%, with one sign wrong, and 5 of 14 elements' signs were wrong too. For equal times the compounds' differed by 57%, with no sign wrong. With the phonons' own scattering they differed by 39%, with no sign wrong, in the 14 that gave a value. Most of the measurements are of films or were read off figures, and three doubtful ones were left out. Other studies of three of our worst misses, which we looked for only afterwards, differ from those used by up to tenfold and lie nearer to ours, so these figures may overstate our errors up to twofold.", "doubts": ["Some of these results are doubtful; see the notes after them."], "with_the_phonons'_scattering": {"method": "The linearised Boltzmann equation was solved at 295 K, at each functional's own 0 K lattice and without spin–orbit coupling, with harmonic phonons and their couplings from density-functional perturbation theory. It leaves out thermal expansion, anharmonicity, defects and all other scattering. The mean free path is ρλ over the resistivity, averaged over three axes.", "doubts": ["Some of these results are doubtful; see the notes after them."], "by_method": {"r²SCAN": {"Hall_coefficient_1e-10_m3_C": {"field along a": -0.811, "field along c": 12.8, "mean": 3.73}, "resistivity_uohm_cm": {"along a": 31.4, "along c": 27.7, "mean": 30.1}, "mean_free_path_nm": 5.46, "Hall_mobility_cm2_V_s": 12.0, "cell_lengths_A": [4.069, 4.069, 3.799]}, "RPBE": {"Hall_coefficient_1e-10_m3_C": {"field along a": -0.704, "field along c": 12.8, "mean": 3.81}, "resistivity_uohm_cm": {"along a": 36.1, "along c": 30.3, "mean": 34.0}, "mean_free_path_nm": 4.94, "Hall_mobility_cm2_V_s": 11.0, "cell_lengths_A": [4.121, 4.121, 3.856]}}, "no_result": {"PBEsol": "Its harmonic phonons have imaginary modes, of up to 2.5i meV, beside which the scattering has no converged value."}, "the_resistivity's_lab_check": "This method missed its lab check. At room temperature the main method differed from the measured phonon-limited resistivities of 10 compounds by a factor of 1.6 on average (7 too low). Studies of one compound can differ by 70%. It differed from 16 less certain values, most of which include defects' resistance, by a factor of 1.9 on average (15 too low).", "notes_on_the_results": {"doubts": ["In r²SCAN the program warned that its phonons hadn't converged with their meshes."]}}, "Hall_coefficient_at_295_K_for_assumed_scattering_1e-10_m3_C": {"r²SCAN": {"equal_mean_free_paths": {"field along a": -0.319, "field along c": 10.2, "mean": 3.2}, "equal_relaxation_times": {"field along a": 0.265, "field along c": 12.8, "mean": 4.45}}, "PBEsol": {"equal_mean_free_paths": {"field along a": 0.009, "field along c": 9.4, "mean": 3.14}, "equal_relaxation_times": {"field along a": 0.423, "field along c": 11.7, "mean": 4.19}}, "LAK": {"equal_mean_free_paths": {"field along a": -0.48, "field along c": 10.9, "mean": 3.31}, "equal_relaxation_times": {"field along a": 0.31, "field along c": 13.7, "mean": 4.78}}, "HSE06": {"equal_mean_free_paths": {"field along a": -0.46, "field along c": 11.6, "mean": 3.56}, "equal_relaxation_times": {"field along a": 0.136, "field along c": 13.8, "mean": 4.7}}, "r²SCAN with spin–orbit coupling": {"equal_mean_free_paths": {"field along a": -0.49, "field along c": 9.59, "mean": 2.87}, "equal_relaxation_times": {"field along a": -0.034, "field along c": 11.3, "mean": 3.73}}}, "its_mean_for_equal_paths": {"sign": "All 5 methods with a value have it positive, though they share that assumption.", "range_across_methods_1e-10_m3_C": 0.69, "as_percent_of_their_mean_size": 21.0}, "from_that_mean": {"r²SCAN": {"sign": "as of holes", "Hall_density_1e22_per_cm3": 1.95, "Hall_density_per_atom": 0.354, "Hall_mobility_for_each_nm_of_path_cm2_V_s": 1.96}, "PBEsol": {"sign": "as of holes", "Hall_density_1e22_per_cm3": 1.99, "Hall_density_per_atom": 0.361, "Hall_mobility_for_each_nm_of_path_cm2_V_s": 2.0}, "LAK": {"sign": "as of holes", "Hall_density_1e22_per_cm3": 1.88, "Hall_density_per_atom": 0.342, "Hall_mobility_for_each_nm_of_path_cm2_V_s": 1.95}, "HSE06": {"sign": "as of holes", "Hall_density_1e22_per_cm3": 1.75, "Hall_density_per_atom": 0.318, "Hall_mobility_for_each_nm_of_path_cm2_V_s": 2.1}, "r²SCAN with spin–orbit coupling": {"sign": "as of holes", "Hall_density_1e22_per_cm3": 2.18, "Hall_density_per_atom": 0.395, "Hall_mobility_for_each_nm_of_path_cm2_V_s": 1.78}}, "by_band_in_r²SCAN_for_equal_paths": {"about": "The bands near the Fermi level, upwards in energy, but for those with next to no part. Two that a screw axis sticks together on a face of the zone count as one.", "bands": [{"percent_of_the_conductivity": 12.4, "part_of_the_mean_Hall_coefficient_1e-10_m3_C": 1.34}, {"percent_of_the_conductivity": 43.8, "part_of_the_mean_Hall_coefficient_1e-10_m3_C": 3.17}, {"percent_of_the_conductivity": 43.8, "part_of_the_mean_Hall_coefficient_1e-10_m3_C": -1.31}]}, "magnetoresistance": {"about": "The rise of the resistivity in a field, in % and to no finer than 0.001, for equal paths. It depends only on the field times the path. A mean is over fields and currents along x, y and z. These values have no lab check.", "transverse_mean": {"r²SCAN": {"100 T nm": 0.21, "1000 T nm": 11.0}, "PBEsol": {"100 T nm": 0.24, "1000 T nm": 12.0}, "LAK": {"100 T nm": 0.21, "1000 T nm": 12.0}, "HSE06": {"100 T nm": 0.24, "1000 T nm": 12.0}, "r²SCAN with spin–orbit coupling": {"100 T nm": 0.87, "1000 T nm": 16.0}}, "longitudinal_mean": {"r²SCAN": {"100 T nm": 0.032, "1000 T nm": 2.0}, "PBEsol": {"100 T nm": 0.034, "1000 T nm": 2.0}, "LAK": {"100 T nm": 0.033, "1000 T nm": 2.0}, "HSE06": {"100 T nm": 0.036, "1000 T nm": 2.1}, "r²SCAN with spin–orbit coupling": {"100 T nm": 0.091, "1000 T nm": 3.0}}, "in_r²SCAN_at_100_T_nm": {"field along x": {"current along x": 0.045, "current along y": 0.19, "current along z": 0.19}, "field along y": {"current along x": 0.19, "current along y": 0.045, "current along z": 0.19}, "field along z": {"current along x": 0.25, "current along y": 0.25, "current along z": 0.005}}}, "Fermi_surface": {"r²SCAN": {"rho_lambda_1e-16_ohm_m2": {"along a": 17.7, "along c": 14.2, "mean": 16.4}, "mean_speed_1e5_m_s": 7.18, "ballistic_conductance_1e15_S_m2": {"(0001)": 0.46, "(10-10)": 0.412, "(11-20)": 0.41, "(10-11)": 0.484}}, "PBEsol": {"rho_lambda_1e-16_ohm_m2": {"along a": 17.3, "along c": 13.2, "mean": 15.7}, "mean_speed_1e5_m_s": 6.83, "ballistic_conductance_1e15_S_m2": {"(0001)": 0.493, "(10-10)": 0.425, "(11-20)": 0.423, "(10-11)": 0.506}}, "LAK": {"rho_lambda_1e-16_ohm_m2": {"along a": 18.4, "along c": 14.6, "mean": 16.9}, "mean_speed_1e5_m_s": 7.19, "ballistic_conductance_1e15_S_m2": {"(0001)": 0.446, "(10-10)": 0.396, "(11-20)": 0.395, "(10-11)": 0.469}}, "HSE06": {"rho_lambda_1e-16_ohm_m2": {"along a": 18.4, "along c": 14.6, "mean": 16.9}, "mean_speed_1e5_m_s": 8.02, "ballistic_conductance_1e15_S_m2": {"(0001)": 0.451, "(10-10)": 0.397, "(11-20)": 0.395, "(10-11)": 0.468}}, "r²SCAN with spin–orbit coupling": {"rho_lambda_1e-16_ohm_m2": {"along a": 16.9, "along c": 14.6, "mean": 16.1}, "mean_speed_1e5_m_s": 7.1, "ballistic_conductance_1e15_S_m2": {"(0001)": 0.451, "(10-10)": 0.427, "(11-20)": 0.427, "(10-11)": 0.49}}}, "at_0_K": {"Hall_coefficient_1e-10_m3_C": {"r²SCAN": {"equal_mean_free_paths": {"field along a": -0.336, "field along c": 10.2, "mean": 3.19}, "equal_relaxation_times": {"field along a": 0.262, "field along c": 12.8, "mean": 4.45}}}, "largest_change_of_a_component_with_finer_meshes_and_sheets_in_r²SCAN": {"equal_mean_free_paths": {"1e-10_m3_C": 0.009, "percent_of_the_largest_component": 0.1}, "equal_relaxation_times": {"1e-10_m3_C": 0.014, "percent_of_the_largest_component": 0.1}}}, "copper_calculated_likewise": {"Hall_coefficient_at_295_K_1e-10_m3_C": {"with_the_phonons'_scattering": {"r²SCAN": -0.399, "PBEsol": -0.389, "RPBE": -0.477}, "equal_mean_free_paths": {"r²SCAN": -0.357, "PBEsol": -0.358, "LAK": -0.35, "HSE06": -0.375}, "equal_relaxation_times": {"r²SCAN": -0.452, "PBEsol": -0.453, "LAK": -0.444, "HSE06": -0.472}}, "transverse_magnetoresistance_at_100_T_nm_percent": {"r²SCAN": 0.027, "PBEsol": 0.027, "LAK": 0.027, "HSE06": 0.028}}, "structure_in_r²SCAN": {"conventional_cell": {"lengths_A": [4.0695, 4.0695, 3.7994], "angles_deg": [90.0, 90.0, 120.0]}, "primitive_vectors_A": [[4.0695, 0.0, 0.0], [-2.0347, 3.5243, 0.0], [0.0, 0.0, 3.7994]], "fractional_sites": [["Lu", 0.0, 0.0, 0.0], ["Pt", 0.3333, 0.6667, 0.5], ["P", 0.6667, 0.3333, 0.5]]}, "notes_on_the_results": {"doubts": ["Its lattice has imaginary harmonic phonons at 295 K in PBEsol, of up to 2.5i meV. Whether the real crystal keeps this structure wasn't calculated. In PBEsol the program warned that its phonons hadn't converged with their meshes.", "For a field along at least one axis, the Hall coefficient's sign depends on the scattering."]}, "run_times": ["r²SCAN relaxation of the crystal, with a search for lower electronic states, in our DFT code (3 atoms): 42 s on 32 vCPUs (AMD EPYC).", "r²SCAN Fermi sheets at 295 K, with their orbits in a magnetic field, in our DFT code (3 atoms): 39 s on 16 vCPUs (Intel Xeon).", "r²SCAN Fermi sheets at 0 K, with their orbits in a magnetic field, in our DFT code, 2 runs (3 atoms): 11 to 16 s each on 16 vCPUs (AMD EPYC, Intel Xeon).", "PBEsol Fermi sheets at 295 K, with their orbits in a magnetic field, in our DFT code (3 atoms): 29 s on 16 vCPUs (AMD EPYC 9755).", "LAK Fermi sheets at 295 K, with their orbits in a magnetic field, in our DFT code (3 atoms): 16 s on 16 vCPUs (AMD EPYC).", "HSE06 Fermi sheets at 295 K, with their orbits in a magnetic field, in our DFT code (3 atoms): 24 s on 16 vCPUs (AMD EPYC).", "r²SCAN with spin–orbit coupling Fermi sheets at 295 K, with their orbits in a magnetic field, in our DFT code (3 atoms): 259 s on 16 vCPUs (Intel Xeon).", "r²SCAN phonons and their Hall coefficient, in our DFT code (3 atoms): 394 s on 32 vCPUs (AMD EPYC).", "PBEsol relaxation of the crystal, with a search for lower electronic states, in our DFT code (3 atoms): 24 s on 32 vCPUs (AMD EPYC).", "PBEsol phonons and their Hall coefficient, in our DFT code (3 atoms): 468 s on 32 vCPUs (Intel Xeon).", "RPBE relaxation of the crystal, with a search for lower electronic states, in our DFT code (3 atoms): 55 s on 32 vCPUs (AMD EPYC 9755).", "RPBE phonons and their Hall coefficient, in our DFT code (3 atoms): 285 s on 32 vCPUs (AMD EPYC)."]}